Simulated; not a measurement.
{"formula": "SrY2Si3O10", "space_group": "P-1", "property": "quasiparticle band gap", "method": {"name": "G₀W₀ from r²SCAN, without phonons or spin–orbit coupling, but for the values that name the coupling", "program": "dft", "known_error": "In our tests on 11 crystals to which it gave over 7 eV, G₀W₀ from r²SCAN missed the measured band gap by 0.45 eV on average and by up to 0.9, and was too wide in all five oxides and too narrow in three of four fluorides."}, "notes": ["For the gap with spin–orbit coupling, each band edge is moved as the coupling moves it in r²SCAN.", "Excitons absorb light below this gap: by some tens of meV in a covalent semiconductor, by up to several tenths of an eV in an oxide, and by 1 to 4 eV where molecular ions or separate groups, such as NO₂⁻ or VO₄³⁻, hold them.", "The DFT code gives the quasiparticle levels, and our own scripts extrapolate them in plane waves and k-points and interpolate them onto a denser mesh of k-points.", "Coordinates of k are in the reciprocal axes of the conventional cell."], "caution": "Some of these results are doubtful; see the notes after them.", "structure": {"cell": {"a": 6.763, "b": 6.901, "c": 9.281, "alpha": 72.31, "beta": 86.39, "gamma": 88.05}, "sites": [["Sr", "2i", 0.0977, 0.4057, 0.3179], ["Y", "2i", 0.3406, 0.237, 0.6903], ["Y", "2i", 0.3609, 0.7458, 0.9927], ["Si", "2i", 0.1651, 0.8583, 0.3319], ["Si", "2i", 0.1726, 0.2272, 0.0412], ["Si", "2i", 0.3791, 0.755, 0.6273], ["O", "2i", 0.0303, 0.2781, 0.618], ["O", "2i", 0.0329, 0.7088, 0.0371], ["O", "2i", 0.1153, 0.0855, 0.2195], ["O", "2i", 0.2397, 0.8859, 0.4883], ["O", "2i", 0.2698, 0.5445, 0.7169], ["O", "2i", 0.3184, 0.3994, 0.0656], ["O", "2i", 0.3226, 0.1029, 0.9546], ["O", "2i", 0.3308, 0.7427, 0.2506], ["O", "2i", 0.3862, 0.8945, 0.7404], ["O", "2i", 0.4116, 0.2929, 0.4482]], "relaxed_in": "r²SCAN", "starting_structure": "a measured one from the Crystallography Open Database"}, "values": {"band_gap_eV": 8.02, "gap_type": "indirect", "valence_top_at": "zone-boundary point k = (0, 0.5, 0)", "conduction_bottom_at": "Γ", "least_direct_gap_eV": 8.12, "least_direct_gap_at": "Γ", "numerical_error_eV": 0.09, "quasiparticle_weight_at_valence_top": 0.8, "quasiparticle_weight_at_conduction_bottom": 0.86, "gap_between_the_same_states_in_r²SCAN_eV": 5.76, "gap_between_the_same_states_with_bare_exchange_eV": 15.4, "band_gap_with_spin_orbit_eV": 8.02, "least_direct_gap_with_spin_orbit_eV": 8.12}, "ground_state": {"method": "r²SCAN", "program": "dft", "energy_above_hull_meV_per_atom": 0, "band_gap_eV": 5.75, "magnetic_order": "none"}, "notes_on_the_results": {"notes": ["Those differ slightly, which adds to the error of any difference between the runs, and can by itself fail a check.", "In r²SCAN the valence-band top is at the zone-boundary point k = (0.5, 0.5, 0), where G₀W₀'s band is too near its own top to tell which is higher.", "On 16 k-points, with the screening and the empty bands cut off at 100 eV, G₀W₀'s gap is an unconverged 7.44 eV. Extrapolating the mesh, from 8 and 16 points, changes that by −0.01 eV. Extrapolating the basis, by runs with harder PAW files and cutoffs of up to 260 eV on a coarser mesh, and by a remainder that is fitted to higher cutoffs in small cells, changes it by +0.59 eV. The numerical error is about ±0.09 eV, mostly from the basis.", "Leaving out phonons usually makes so wide a gap wider than the real one, but G₀W₀ itself can fall short here, and the two errors then partly cancel: against measured gaps with the phonons' narrowing removed, G₀W₀ from r²SCAN was 0.3 eV too narrow in MgO and 0.9 in LiF.", "Spin–orbit coupling changes r²SCAN's gap by under 0.02 eV."]}, "run_times": {"this_property": ["G₀W₀@r²SCAN quasiparticle energies with their ground state (32 atoms, 2×2×2 k-mesh, 1,039 bands, 100 eV screening cutoff): 43 s on 16 vCPUs (AMD EPYC).", "G₀W₀@r²SCAN quasiparticle energies with their ground state (32 atoms, 16 k-points, 1,039 bands, 100 eV screening cutoff): 45 s on 60 vCPUs (Intel Xeon).", "G₀W₀@r²SCAN quasiparticle energies with their ground state (32 atoms, 2 k-points, 1,039 bands, 100 eV screening cutoff): 30 s on 4 vCPUs (AMD EPYC).", "G₀W₀@r²SCAN quasiparticle energies with their ground state (32 atoms, 2 k-points, 1,110 bands, 105 eV screening cutoff): 11 min on 4 vCPUs (AMD EPYC).", "G₀W₀@r²SCAN quasiparticle energies with their ground state (32 atoms, 2 k-points, 2,086 bands, 165 eV screening cutoff): 6.4 min on 16 vCPUs (AMD EPYC).", "G₀W₀@r²SCAN quasiparticle energies with their ground state (32 atoms, 2 k-points, 4,024 bands, 260 eV screening cutoff): 13 min on 60 vCPUs (Intel Xeon).", "r²SCAN single point with band energies, 2 runs (32 atoms, 24 k-points): 5 s (bands at 4 k-points) and 8 s (bands at 1 k-point) on 16 vCPUs (AMD EPYC).", "r²SCAN+SOC single point with band energies (32 atoms, 24 k-points, with a search for the band edges over many further k-points): 32 s on 16 vCPUs (AMD EPYC).", "Together these used 16 vCPU-hours."]}}